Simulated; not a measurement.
{"formula": "Ca2WN3", "space_group": "P-1", "property": "relaxed structure and formation energy", "method": {"name": "r²SCAN", "program": "dft", "known_error": "On compounds other than oxides and halides in our tests, it missed measured formation enthalpies by 0.06 eV per atom and volumes by 1.6% on average. Its competing phases and elements may have used any of our builds. Put on one zero, their energies agreed within 0.13 meV per atom in nine of ten, but about one magnetic run in fifty ended in another state."}, "notes": ["A learned potential took the relaxation's first steps, and DFT finished it. No distortion of lower symmetry was looked for, except any that an order of spins or orbitals brings, so the crystal may be unstable against one.", "The values with spin–orbit coupling rest on a further run, with no atom moved. All the others leave it out.", "The hull is built from a list of measured and predicted phases of these elements, in the same method. Most of those were relaxed by a learned potential and then loosely by DFT, which in a few left the potential's cell as it was.", "In our tests the cohesive energies of 22 transition metals missed by 0.4 eV per atom on average, and a compound carries its elements' errors in proportion.", "A label such as Ca1 counts that element's sites, in the structure's order.", "The formation energy is relative to fcc Ca, bcc W and N₂ molecules.", "Our list of phases has no other structure of this formula, so none was compared.", "The gap in r²SCAN is typically 20 to 30% too narrow, by our tests."], "structure": {"cell": {"a": 5.725, "b": 5.878, "c": 6.563, "alpha": 73.29, "beta": 69.71, "gamma": 63.51}, "sites": [["Ca", "2i", 0.0854, 0.195, 0.1843], ["Ca", "2i", 0.3549, 0.5631, 0.279], ["W", "2i", 0.3395, 0.0656, 0.6982], ["N", "2i", 0.0691, 0.3751, 0.7693], ["N", "2i", 0.3168, 0.8863, 0.4863], ["N", "2i", 0.4191, 0.82, 0.9334]], "relaxed_in": "r²SCAN", "before_relaxation": {"source": "a guess, made by putting other elements into another crystal's structure, and relaxing or resizing it with learned potentials", "space_group": "P-1", "cell": {"a": 5.725, "b": 5.918, "c": 6.492, "alpha": 72.7, "beta": 68.35, "gamma": 63.56}, "sites": [["Ca", "2i", 0.0837, 0.1962, 0.1837], ["Ca", "2i", 0.3474, 0.5566, 0.2918], ["W", "2i", 0.347, 0.0638, 0.6977], ["N", "2i", 0.0817, 0.3801, 0.7561], ["N", "2i", 0.3116, 0.8795, 0.4968], ["N", "2i", 0.4187, 0.8185, 0.9389]]}}, "values": {"formation_energy_eV_per_atom": -1.117, "energy_above_hull_meV_per_atom": 99, "cohesive_energy_eV_per_atom": 5.53, "band_gap_eV": 1.16, "gap_is_direct": false, "least_direct_gap_eV": 1.25, "density_g_per_cm3": 5.55, "volume_Å3_per_atom": 15.26, "magnetic_order": "none", "formation_energy_with_spin_orbit_eV_per_atom": -1.109, "band_gap_with_spin_orbit_eV": 1.17, "least_direct_gap_with_spin_orbit_eV": 1.25, "dimensions_of_bonding": 3, "is_polar": false, "nearest_neighbours_Å": {"W–N": 1.82, "Ca–N": 2.35}, "neighbours": {"Ca1": "6 N at 2.35 to 2.71 Å [1 more N at 3.28 Å]", "Ca2": "6 N at 2.35 to 3.19 Å [1 more N at 3.37 Å]", "W": "4 N at 1.82 to 2.04 Å and 1 W at 2.70 Å [WN₄ tetrahedron, uneven bonds, angles 96 to 120°]", "N1": "1 W at 1.84 Å and 4 Ca (3 at 2.35 to 2.64 and 1 at 3.19 Å)", "N2": "2 W at 2.02 and 2.04 Å (84° apart) and 4 Ca at 2.53 to 2.85 Å", "N3": "1 W at 1.82 Å and 4 Ca at 2.35 to 2.71 Å"}, "shortest_distances_of_other_pairs_Å": {"Ca–W": 3.17, "Ca–Ca": 3.28}, "lowest_mixture_of_other_formulas": [{"formula": "Ca3WN4", "space_group": "Pmn2_1", "share_of_atoms": 0.667, "formation_energy_eV_per_atom": -1.278, "structure_is_from": "OQMD"}, {"formula": "CaWN2", "space_group": "P6_3/mmc", "share_of_atoms": 0.333, "formation_energy_eV_per_atom": -1.093, "structure_is_from": "our own calculations"}], "energy_above_that_mixture_meV_per_atom": 99}, "notes_on_the_results": {"notes": ["Through its 6 N, each Ca shares edges with 6 Ca and 2 W, and corners with 6 Ca (Ca–N–Ca 83 to 167°) and 4 W. Through its 4 N, W shares edges with 4 Ca and 1 W, and corners with 8 Ca.", "The relaxed crystal is itself among the listed phases, one built by analogy with a form of Ca₂CrN₃.", "No moments survive from a start with parallel spins.", "The band gap is indirect, from a point near k = (−0.02, 0.38, 0.54) to a point near k = (0.07, −0.29, 0.2). The least direct gap lies at a point near k = (0.05, −0.3, 0.24). Here k is in the reciprocal axes of the conventional cell."]}, "run_times": {"relaxation_and_ground_state": ["The learned potential PET-MAD, first guess at the structure, which DFT may not use (12 atoms): 10 s on 4 vCPUs (AMD EPYC).", "r²SCAN single point, 2 runs (12 atoms): 10 s (48 k-points) and 15 s (60 k-points, spin-polarised) on 4 vCPUs (AMD EPYC).", "r²SCAN single point (12 atoms, 210 k-points): 11 s on 16 vCPUs (AMD EPYC).", "r²SCAN relaxation (12 atoms, 60 k-points, 8 steps): 11 s on 16 vCPUs (AMD EPYC).", "r²SCAN single point with band energies (12 atoms, 48 k-points, bands at 197 k-points): 12 s on 16 vCPUs (AMD EPYC).", "r²SCAN single point with band energies, 2 runs (12 atoms, 48 k-points): 15 s (bands at 60 k-points) and 16 s (bands at 67 k-points) on 4 vCPUs (AMD EPYC).", "r²SCAN+SOC single point with band energies (12 atoms, 48 k-points, bands at 17 k-points): 11 s on 16 vCPUs (AMD EPYC).", "Together these used 16 vCPU-minutes."]}}